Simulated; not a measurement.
{"formula": "Ba3ZnPtO6", "space_group": "R-3c", "property": "Seebeck coefficient against doping and temperature", "of": {"carriers": "electrons"}, "method": {"name": "Boltzmann equation at a constant relaxation time, on r²SCAN's bands with spin–orbit coupling", "program": "The DFT code and BoltzTraP2 26.3.1", "known_error": "In our only tests with gaps over 1 eV in r²SCAN, on three oxides and TiCoSb, whose gaps reach 2.2 eV, it fell short of all 14 measured coefficients, typically by a third."}, "notes": ["BoltzTraP2 interpolated the bands from 102 k-points that symmetry leaves distinct, and misses further points near the edges by about 1 meV.", "Each mass is that of one parabolic band with as many electrons and the same conductivity or Seebeck coefficient.", "The values without an axis are for grains of all orientations side by side.", "While one sign of carrier conducts, the coefficient depends on how the relaxation time changes with energy, and not on its length. The second set of values has scattering in proportion to the density of states, which in doped crystals missed measurements by more, nearly always falling short, and sometimes had the wrong sign.", "Doping only moves the Fermi level in the static crystal's bands, which is crude at 10²¹ per cm³. Phonon drag and polarons are left out, and whether the crystal can be so doped or so heated isn't calculated.", "The remaining notes are on the crystal's structure and ground state.", "In our tests on compounds of Rh, Ir, Pd, Pt or Au with oxygen or a halogen, the gap in r²SCAN was typically 30 to 50% narrower than HSE06's, which may itself be too wide.", "With spin–orbit coupling a gap in r²SCAN is usually too narrow, so it needn't be nearer the real one than the gap without."], "caution": "Some of these results are doubtful; see the notes after them.", "structure": {"cell": {"a": 10.118, "c": 11.49}, "sites": [["Ba", "18e", 0.3621, 0, 0.25], ["Zn", "6a", 0, 0, 0.25], ["Pt", "6b", 0, 0, 0], ["O", "36f", 0.0161, 0.1619, 0.3856]], "relaxed_in": "r²SCAN", "starting_structure": "a guess, made by putting other elements into another crystal's structure, and relaxing or resizing it with learned potentials"}, "values": {"net_doping_per_cm3": [1e+18, 1e+19, 1e+20, 1e+21], "seebeck_coefficient_microvolt_per_K": {"300 K": [-768, -569, -372, -183], "600 K": [-836, -638, -440, -242], "900 K": [-859, -661, -463, -263]}, "seebeck_coefficient_with_scattering_by_density_of_states_microvolt_per_K": {"300 K": [-698, -500, -304, -124], "600 K": [-826, -629, -432, -247], "900 K": [-963, -765, -568, -381]}, "seebeck_coefficient_by_axis_microvolt_per_K": {"a": {"300 K": [-766, -568, -370, -179], "600 K": [-832, -634, -436, -238], "900 K": [-856, -657, -459, -259]}, "c": {"300 K": [-770, -572, -375, -191], "600 K": [-844, -646, -448, -251], "900 K": [-867, -669, -470, -271]}}, "conductivity_over_relaxation_time_1e18_per_ohm_m_s": {"300 K": [0.0033, 0.033, 0.32, 2.9], "600 K": [0.0021, 0.021, 0.21, 2.0], "900 K": [0.0016, 0.016, 0.16, 1.5]}, "conductivity_over_relaxation_time_by_axis_1e18_per_ohm_m_s": {"a": {"300 K": [0.0033, 0.033, 0.33, 3.0], "600 K": [0.0021, 0.021, 0.21, 1.9], "900 K": [0.0015, 0.015, 0.15, 1.5]}, "c": {"300 K": [0.0032, 0.032, 0.31, 2.8], "600 K": [0.0021, 0.021, 0.21, 2.0], "900 K": [0.0017, 0.017, 0.17, 1.6]}}, "fermi_level_above_the_conduction_band_bottom_eV": {"300 K": [-0.17, -0.11, -0.05, 0.02], "600 K": [-0.4, -0.28, -0.16, -0.04], "900 K": [-0.65, -0.47, -0.29, -0.11]}, "conductivity_mass_in_electron_masses": {"300 K": [8.6, 8.6, 8.7, 9.7], "600 K": [13, 13, 14, 14], "900 K": [18, 18, 18, 19]}, "seebeck_mass_in_electron_masses": {"300 K": [8.3, 8.3, 8.3, 8.3], "600 K": [7.1, 7.1, 7.1, 6.9], "900 K": [5.7, 5.7, 5.7, 5.4]}, "highest_power_factor_over_relaxation_time_1e10_W_per_m_K2_s": {"300 K": 9.7, "600 K": 12, "900 K": 10}, "doping_at_that_power_factor_per_cm3": {"300 K": 1e+21, "600 K": 1e+21, "900 K": 1e+21}, "seebeck_coefficient_at_that_power_factor_microvolt_per_K": {"300 K": -183, "600 K": -242, "900 K": -263}, "gap_of_these_bands_eV": 2.9}, "ground_state": {"method": "r²SCAN", "program": "dft", "energy_above_hull_meV_per_atom": 0, "magnetic_order": "none"}, "notes_on_the_results": {"notes": ["The electrons are so heavy that they may hop rather than move in bands, which the calculation assumes.", "The bands have a gap of 2.90 eV, against a gap of 3.00 eV without spin–orbit coupling.", "Within 0.3 eV of their bottom, the conduction bands have minima at Γ (one valley), at Γ (one valley, 0.06 eV higher) and at the zone-boundary point k = (0, 1, 0.5) (one valley, 0.28 eV higher). Here k is in the reciprocal axes of the conventional cell. Valleys with a barrier of under 15 meV between them count as one.", "The highest power factor is sought among the dopings of 10¹⁷ to 10²¹ per cm³ that give the coefficient the carriers' own sign, and leave the Fermi level within 0.5 eV of the gap. At 300, 600 and 900 K it is still rising at one of those limits."]}, "run_times": {"this_property": ["r²SCAN+SOC single point with band energies, 2 runs (22 atoms, 32 k-points): 32 s (bands at 23 k-points) and 2.4 min (bands at 119 k-points) on 16 vCPUs (Intel Xeon).", "BoltzTraP2, band interpolation and Boltzmann transport (22 atoms, 14 bands, 102 irreducible k-points): 4 s on 4 vCPUs (AMD EPYC).", "BoltzTraP2, band interpolation and search for valleys (22 atoms, 14 bands, 102 irreducible k-points): 2 s on 4 vCPUs (AMD EPYC).", "Together these used 47 vCPU-minutes."]}}